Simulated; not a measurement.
{"material": "amorphous Nb₆₃Zr₂₂Ti₁₀Si₅ oxide", "family": "optical oxide films and glasses", "design": {"base": "Nb", "second": "Zr", "second_percent": 22, "third": "Ti", "third_percent": 10, "fourth": "Si", "fourth_percent": 5}, "nominal_atomic_percent": {"Nb": 19.0, "O": 69.83, "Si": 1.51, "Ti": 3.02, "Zr": 6.64}, "method": "The learned potential PET-MAD-S 1.6 cooled 6 melts of about 100 atoms (starting temperature 3300 to 4000 K) at 73 to 88 K/ps, with its pressure corrected to DFT's, to 45% of their starting temperature, and then to 300 K in a few ps. r²SCAN+rVV10 then relaxed each glass's atoms and volume at 0 K. Springs kept the hot anions from pairing. So fast a quench leaves more disorder than a real glass has, and the composition may really crystallise or unmix. VASP then calculated the cells in r²SCAN+rVV10 at one k-point, without spin. A cell counts as relaxed if no force is over 0.15 eV/Å. A learned potential proposes how the ions follow a strain or a field, and directions in which it slides are pinned. That can leave one cell's modulus a fifth too high. The moduli are Voigt's averages, an upper bound. Neighbours are counted within 1.32 times the cation's usual distance to its three nearest anions, and their means are over the cations. The mean bond length averages each kind of bond's median. The formation energy is from the elements' crystals and molecules, whose runs had their own cutoff and k-meshes, with no correction. The electrons' responses are plain r²SCAN's. The spectrum is of independent electrons on a finer mesh, with the empty bands raised by HSE06's shift. Tauc's line is fitted where α is 30,000 to 200,000 per cm, and no gap is given where it ends well below the cells' lowest transitions. The index is at 633 nm, from ε∞ in a finite field, with that spectrum's dispersion.", "check_against_measurements": {"summary": "Against measurements on dense films and bulk glasses of oxides and oxynitrides, this method's mean error, and its root-mean-square error in a change, were: density 1% low and 5% (45 cases); Young's modulus 18% low and 21% (29 cases); index 1% high and 3% (34 cases); dielectric constant κ 3% low and 37% (76 cases); Tauc gap 13% low and 23% (31 cases, and 1 with no value). Over amorphous materials of all sorts, they were 1% high and 2% for 50 bond lengths, and 1% high and 13% for 53 coordination numbers. No formation energy or thermal conductivity was compared.", "properties": {"density": {"bar": "met", "least_change_taken_as_resolved": "12%"}, "Young's modulus": {"bar": "missed, with an error in a change of 21% (23% among films), against a bar of 11% and 64% for predicting no change", "least_change_taken_as_resolved": "26%"}, "refractive index": {"bar": "missed, with an error in a change of 4.1% among films, against a bar of 3.5% and 19% for predicting no change", "least_change_taken_as_resolved": "7%"}, "dielectric constant κ": {"bar": "missed, with an error in a change of 37% (45% among films), against a bar of 15% and 90% for predicting no change", "least_change_taken_as_resolved": "57%"}, "Tauc gap": {"bar": "missed, with an error in a change of 23%, against a bar of 9% and 39% for predicting no change", "least_change_taken_as_resolved": "26%"}, "mean bond length": {"bar": "missed, with an error in a change of 2.7% among films, against a bar of 2% and 22% for predicting no change", "least_change_taken_as_resolved": "4%"}, "mean coordination number": {"bar": "missed, with an error in a change of 13% (15% among films), against a bar of 10% and 69% for predicting no change", "least_change_taken_as_resolved": "17%"}}}, "density_g_per_cm3": {"mean": 4.37, "standard_error": 0.126, "cells": 6}, "youngs_modulus_gpa": {"mean": 84.246, "standard_error": 7.053, "cells": 6}, "refractive_index": {"mean": 2.143, "standard_error": 0.049, "cells": 4}, "static_dielectric_constant": {"mean": 21.077, "standard_error": 1.778, "cells": 4}, "tauc_gap_ev": {"mean": 4.226, "standard_error": 0.031, "cells": 4}, "mean_coordination": {"mean": 5.669, "standard_error": 0.101, "cells": 6}, "mean_bond_length_angstrom": {"mean": 1.981, "standard_error": 0.008, "cells": 6}, "formation_energy_ev_per_atom": {"mean": -3.053, "standard_error": 0.009, "cells": 6}, "reuss_lower_bound_on_youngs_modulus_gpa": 70.465, "neighbours": {"Nb": {"O": {"number": 5.649, "median_distance_angstrom": 1.96}}, "O": {"Nb": {"number": 1.537, "median_distance_angstrom": 1.96}, "Si": {"number": 0.086, "median_distance_angstrom": 1.631}, "Ti": {"number": 0.215, "median_distance_angstrom": 1.861}, "Zr": {"number": 0.611, "median_distance_angstrom": 2.126}}, "Si": {"O": {"number": 4.0, "median_distance_angstrom": 1.631}}, "Ti": {"O": {"number": 5.0, "median_distance_angstrom": 1.861}}, "Zr": {"O": {"number": 6.4, "median_distance_angstrom": 2.126}}}, "spectrum": {"note": "Near and below the gap it includes the defect states that so fast a quench leaves.", "photon_energy_ev": [3.2, 3.7, 4.2, 4.7, 5.2, 5.7, 6.2, 6.7, 7.2], "epsilon_2": [0.0, 0.0, 0.014, 0.682, 2.49, 4.498, 5.655, 5.685, 5.295]}, "notes_on_the_results": {"remarks": ["HSE06's highest filled and lowest empty levels at Γ, which may be a defect's, lie 4.48, 4.18, 4.42, 4.18 eV apart in the cells. It puts the six levels on each side of the gap 1.09 eV further apart, on average, than r²SCAN does.", "Tauc's line is fitted to the cells' mean r²SCAN spectrum of independent electrons, raised by that much, where α is 30,000 to 200,000 cm⁻¹. α first reaches 10,000 cm⁻¹ at 4.45 eV and 100,000 cm⁻¹ at 4.85 eV.", "The cells' own indices are 2.015, 2.128, 2.255, 2.167, and those cells' mean density is 4.387 g/cm³."]}, "run_times": ["melt and quench on the learned potential PET-MAD-S 1.6 (with VASP's single points, to correct its pressure), 6 runs (96 to 103 atoms): 6,403 to 7,042 s each on 4 vCPUs (AMD EPYC).", "r²SCAN+rVV10 relaxation in VASP, 6 runs (96 to 103 atoms): 510 to 2,155 s each on 16 vCPUs (AMD EPYC, Intel Xeon).", "r²SCAN response to a field in VASP, 4 runs (96 to 103 atoms): 2,323 to 3,215 s each on 16 vCPUs (AMD EPYC, Intel Xeon).", "r²SCAN response to a field in VASP (again, by damped steps, as the Born charges had missed their sum rule), 2 runs (96 to 103 atoms): 2,869 to 7,979 s each on 16 vCPUs (AMD EPYC).", "r²SCAN+rVV10 force constants in VASP, 4 runs (96 to 103 atoms): 897 to 1,367 s each on 16 vCPUs (AMD EPYC, Intel Xeon).", "r²SCAN+rVV10 elastic constants in VASP, 6 runs (96 to 103 atoms): 717 to 1,650 s each on 16 vCPUs (AMD EPYC, Intel Xeon).", "HSE06 levels in VASP, 4 runs (96 to 103 atoms): 213 to 364 s each on 16 vCPUs (AMD EPYC, Intel Xeon).", "r²SCAN optical spectrum in VASP, 4 runs (96 to 103 atoms): 531 to 1,210 s each on 16 vCPUs (AMD EPYC, Intel Xeon)."]}